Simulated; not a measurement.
{"formula": "Zn2In2S5", "space_group": "R3m", "property": "Seebeck coefficient against doping and temperature", "of": {"carriers": "electrons"}, "method": {"name": "Boltzmann equation at a constant relaxation time, on r²SCAN's bands with spin–orbit coupling and without rVV10", "program": "The DFT code and BoltzTraP2 26.3.1", "known_error": "In our tests on 18 doped crystals with gaps under 1 eV in r²SCAN, it missed 76 measured coefficients by 24 μV/K in the median, and nine in ten by under 100. Our checks add no k-points between the lines that a note describes, so a value can occasionally be off by several times what they show, above all where many bands cross near an edge, as in a supercell."}, "notes": ["The undoped values hang on the gap, and the coefficient above all on the assumption that electrons and holes have the same relaxation time. At 300 K they hold only for a perfect crystal, since a real one's defects can outnumber so few carriers.", "Each mass is that of one parabolic band with as many electrons and the same conductivity or Seebeck coefficient. Those are of the electrons alone, and count the undoped crystal's own among them.", "The values without an axis are for grains of all orientations side by side.", "While one sign of carrier conducts, the coefficient depends on how the relaxation time changes with energy, and not on its length. The second set of values has scattering in proportion to the density of states, which in doped crystals missed measurements by more, nearly always falling short, and sometimes had the wrong sign.", "Doping only moves the Fermi level in the static crystal's bands, which is crude at 10²¹ per cm³. Phonon drag and polarons are left out, and whether the crystal can be so doped or so heated isn't calculated."], "caution": "Some of these results are doubtful; see the notes after them.", "structure": {"cell": {"a": 3.864, "c": 45.492}, "sites": [["Zn", "3a", 0, 0, 0], ["Zn", "3a", 0, 0, 0.1691], ["In", "3a", 0, 0, 0.407], ["In", "3a", 0, 0, 0.585], ["S", "3a", 0, 0, 0.0961], ["S", "3a", 0, 0, 0.2233], ["S", "3a", 0, 0, 0.3522], ["S", "3a", 0, 0, 0.4886], ["S", "3a", 0, 0, 0.951]], "relaxed_in": "r²SCAN+rVV10", "starting_structure": "a calculated one from the Materials Project"}, "values": {"net_doping_per_cm3": [1e+18, 1e+19, 1e+20, 1e+21], "seebeck_coefficient_microvolt_per_K": {"300 K": [-274, -111, -32, null], "600 K": [-269, -188, -64, null], "900 K": [-137, -196, -99, null]}, "seebeck_coefficient_with_scattering_by_density_of_states_microvolt_per_K": {"300 K": [-218, -63, 3, null], "600 K": [-270, -123, -5, null], "900 K": [-206, -155, -23, null]}, "seebeck_coefficient_by_axis_microvolt_per_K": {"a": {"300 K": [-273, -111, -38, null], "600 K": [-235, -190, -75, null], "900 K": [-83, -187, -115, null]}, "c": {"300 K": [-276, -111, -21, null], "600 K": [-338, -184, -39, null], "900 K": [-279, -216, -60, null]}}, "conductivity_over_relaxation_time_1e18_per_ohm_m_s": {"300 K": [0.14, 1.2, 7.6, null], "600 K": [0.18, 1.1, 7.1, null], "900 K": [0.63, 1.1, 6.5, null]}, "conductivity_over_relaxation_time_by_axis_1e18_per_ohm_m_s": {"a": {"300 K": [0.14, 1.2, 7.7, null], "600 K": [0.18, 1.1, 7.4, null], "900 K": [0.69, 1.1, 6.9, null]}, "c": {"300 K": [0.15, 1.3, 7.5, null], "600 K": [0.18, 1.2, 6.6, null], "900 K": [0.52, 1.1, 5.6, null]}}, "undoped_seebeck_coefficient_microvolt_per_K": {"300 K": -404, "600 K": -188, "900 K": -118}, "undoped_seebeck_coefficient_with_scattering_by_density_of_states_microvolt_per_K": {"300 K": -610, "600 K": -309, "900 K": -210}, "undoped_seebeck_coefficient_by_axis_microvolt_per_K": {"a": {"300 K": -287, "600 K": -108, "900 K": -57}, "c": {"300 K": -682, "600 K": -386, "900 K": -286}}, "undoped_conductivity_over_relaxation_time_1e18_per_ohm_m_s": {"300 K": 0.0014, "600 K": 0.12, "900 K": 0.6}, "undoped_conductivity_over_relaxation_time_by_axis_1e18_per_ohm_m_s": {"a": {"300 K": 0.0015, "600 K": 0.13, "900 K": 0.66}, "c": {"300 K": 0.0013, "600 K": 0.1, "900 K": 0.48}}, "undoped_carriers_of_each_sign_per_cm3": {"300 K": 8300000000000000.0, "600 K": 8.1e+17, "900 K": 4.9e+18}, "fermi_level_above_the_conduction_band_bottom_eV": {"300 K": [-0.01, 0.08, 0.3, null], "600 K": [-0.07, 0.05, 0.29, null], "900 K": [-0.06, 0.01, 0.26, null]}, "conductivity_mass_in_electron_masses": {"300 K": [0.2, 0.23, 0.37, null], "600 K": [0.24, 0.26, 0.39, null], "900 K": [0.3, 0.31, 0.44, null]}, "seebeck_mass_in_electron_masses": {"300 K": [0.18, 0.19, 0.23, null], "600 K": [0.2, 0.2, 0.24, null], "900 K": [0.22, 0.22, 0.26, null]}, "highest_power_factor_over_relaxation_time_1e10_W_per_m_K2_s": {"300 K": 1.6, "600 K": 4.1, "900 K": 7.5}, "doping_at_that_power_factor_per_cm3": {"300 K": 7e+18, "600 K": 2e+19, "900 K": 4e+20}, "seebeck_coefficient_at_that_power_factor_microvolt_per_K": {"300 K": -133, "600 K": -138, "900 K": -71}, "with_a_coefficient_of_at_least_100_microvolt_per_K": {"highest_power_factor_over_relaxation_time_1e10_W_per_m_K2_s": {"900 K": 6.8}, "doping_at_that_power_factor_per_cm3": {"900 K": 5e+19}, "seebeck_coefficient_at_that_power_factor_microvolt_per_K": {"900 K": -135}}, "gap_of_these_bands_eV": 0.37}, "ground_state": {"method": "r²SCAN+rVV10", "program": "dft", "energy_above_hull_meV_per_atom": 86, "magnetic_order": "none"}, "notes_on_the_results": {"notes": ["The undoped crystal's own electrons and holes change the coefficient by 10 μV/K or more up to 10¹⁸ per cm³ at 600 K and up to 10¹⁹ at 900 K, and the second set's often at heavier doping and lower temperature too. Those values hang on the gap, and on giving electrons and holes the same relaxation time. r²SCAN usually makes a gap too narrow. HSE06 gives these bands a gap of 0.85 eV.", "The bands have a gap of 0.37 eV, against a gap of 0.38 eV without spin–orbit coupling.", "The sums count the calculated bands' states within 1.2 eV of the band edges, with BoltzTraP2's limit on the Fermi function's argument (fd._FD_XMAX) set to 60. For the second set, our script finds the mean squared velocity at each energy in bins of 0.005 meV, on up to eight randomly shifted k-meshes.", "BoltzTraP2 interpolated the bands from 312 k-points that symmetry leaves distinct, and misses further points near the edges by about 1 meV. The crystal's lattice planes lie up to 15.2 Å apart, so each k-point near a band edge was put on a line of 16 across the zone, at right angles to those planes. As a check, the sums were repeated with lines of half as many, and with a Fourier series that is smoother from one line to the next, each time with other random shifts. That changes the given tables of Seebeck coefficients and conductivities by 1% or less, with a coefficient's size taken as at least 86 μV/K and at most 500.", "A null Seebeck coefficient at one doping is where the Fermi level would lie over 0.5 eV beyond the gap, which wasn't calculated.", "The highest power factor is sought among the dopings of 10¹⁷ to 10²¹ per cm³ that give the coefficient the carriers' own sign, and leave the Fermi level within 0.5 eV of the gap. At 900 K it is still rising at one of those limits. At 900 K its coefficient is under 100 μV/K in size, so the carriers' own conduction of heat would leave a poor thermoelectric.", "The remaining notes are on the crystal's structure and ground state.", "In r²SCAN+rVV10, a gap as narrow as this crystal's is often half the real one, or less."]}, "run_times": {"this_property": ["r²SCAN single point, 2 runs (9 atoms): 4 s (64 k-points) and 8 s (200 k-points) on 4 vCPUs (AMD EPYC).", "r²SCAN single point with band energies, 2 runs (9 atoms, 128 k-points): 7 s (bands at 13 k-points) and 14 s (bands at 88 k-points) on 4 vCPUs (AMD EPYC).", "r²SCAN+SOC single point with band energies, 4 runs (9 atoms, 121 k-points): from 8 s (bands at 3 k-points) to 15 s (bands at 42 k-points) on 16 vCPUs (AMD EPYC), summing to 45 s.", "r²SCAN+SOC single point with band energies (9 atoms, 121 k-points, bands at 234 k-points): 60 s on 16 vCPUs (Intel Xeon).", "BoltzTraP2, band interpolation and Boltzmann transport, 3 runs (9 atoms, 10 bands): from 26 s to 32 s (both of those: 312 irreducible k-points) on 4 vCPUs (Intel Xeon), summing to 89 s.", "Together these used 36 vCPU-minutes."]}}